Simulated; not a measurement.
{"formula": "Fe(CO3)(SO4)", "space_group": "P-1", "property": "band gap", "method": {"name": "HSE06, without phonons or spin–orbit coupling", "program": "dft", "known_error": "In our tests on 44 magnetic insulators of 3d metals, HSE06 missed the measured gap, mostly an edge of absorption, by 0.7 eV on average, and was usually too wide."}, "notes": ["Whether the gap is direct is judged in the zone of the magnetic cell, which is twice as large as the crystal's primitive cell and folds its bands.", "The remaining notes are on the crystal's structure and ground state.", "r²SCAN+U+rVV10 can choose the wrong magnetic order, or give one to a crystal that really has none."], "values": {"band_gap_eV": 2.4, "gap_type": "direct", "least_direct_gap_eV": 2.4, "sizes_of_the_largest_moments_within_atomic_spheres_μB": {"Fe": 3.99, "O": 0.37}}, "structure": {"cell": {"a": 5.021, "b": 6.259, "c": 7.939, "alpha": 93, "beta": 96.78, "gamma": 93.16}, "sites": [["Fe", "2i", 0.1883, 0.2415, 0.3185], ["C", "2i", 0.2627, 0.2536, 0.0297], ["S", "2i", 0.2625, 0.7559, 0.4241], ["O", "2i", 0.0266, 0.2281, 0.0753], ["O", "2i", 0.1283, 0.5561, 0.3429], ["O", "2i", 0.1392, 0.8225, 0.5776], ["O", "2i", 0.2391, 0.9232, 0.3014], ["O", "2i", 0.306, 0.2492, 0.8784], ["O", "2i", 0.4494, 0.275, 0.5239], ["O", "2i", 0.4555, 0.2826, 0.1519]], "relaxed_in": "r²SCAN+U+rVV10 (U = 2.5 eV on Fe)", "starting_structure": "a calculated one from the Materials Project"}, "ground_state": {"method": "r²SCAN+U+rVV10", "program": "dft", "energy_above_hull_meV_per_atom": 127, "band_gap_eV": 1.36, "magnetic_order": "antiferromagnetic"}, "notes_on_the_results": {"notes": ["The remaining notes are on the crystal's structure and ground state.", "The crystal's relaxation began in space group P2_1/m with 20 atoms in the primitive cell, and didn't keep that symmetry."]}, "run_times": {"this_property": ["HSE06 single point (40 atoms, 16 k-points, spin-polarised): 61 s on 32 vCPUs (Intel Xeon)."]}}